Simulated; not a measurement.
{"film": "amorphous Ga–Zn oxide (Ga:Zn = 5:1)", "defect": "one H in an oxygen vacancy", "method": "Plane-wave PAW DFT in VASP 6.6.1, with the potentials In_d, Ga_d_GW, Zn, O and H, at 450 eV, in a periodic amorphous cell of about 72 metal atoms, made self-consistent at the one k-point (¼, ¼, ¼). Each run begins with a rough one in PBEsol, which in a charged cell gives a BRMIX warning, as it starts from neutral atoms. Every run is a single point at a structure that r²SCAN relaxed in our DFT code, in a cell that a learned potential had quenched. A defect's structure is a minimum from a search about one site. It needn't be the lowest there, nor its charge the stable one. The cell has one defect for about 100 O, and a uniform background cancels any charge. Its O are matched to the perfect film's by the least movement, which also names any vacant site, and a distance from the defect is from the nearest of that site and its H. r²SCAN and LAK are meta-GGAs, and HSE06 is a screened hybrid. A hyperfine coupling, as ESR or ENDOR sees it, is between the cell's one unpaired electron and a nucleus, with the atoms at rest, scalar relativity and no spin–orbit coupling. It has an isotropic (Fermi contact) part and a dipolar one, and its principal values include both. The core's polarisation is included for O, and left out for the metals. The nuclear g-factors are 5.586 for ¹H, −0.758 for ¹⁷O, 1.231 for ¹¹⁵In, 1.344 for ⁶⁹Ga and 0.350 for ⁶⁷Zn, from PySCF's table. An atom's spin is that within its own sphere, so the atoms' spins add up to less than one, and H's small sphere holds only about 37% of a neutral H atom's. The spread is the share of the atoms over which the spin lies, by the participation ratio of their spins' sizes. The pattern's standard deviation is that in field of all the ESR lines together, resolved splittings included, from the couplings of all the cell's In, Ga and H, taken as those isotopes, over all directions, at a g of 2 and in a much greater field. It isn't one line's width, and where one nucleus gives most of it, ESR may see separate lines. In, Ga and Zn count as bonded to O within 2.65, 2.35 and 2.5 Å, and to H within 2.45, 2.2 and 2.25, and H to O within 1.3.", "film's_making": "The film is modelled by 8 cubic, periodic and stoichiometric cells of 174 atoms, with no surface and no hydrogen of their own. A learned potential cooled each from a melt, at 10 K/ps from 1,900 to 700 K, at no pressure. r²SCAN relaxed the cells to zero pressure, though a cube keeps a shear stress of about 1 GPa, and aged them: it put a vacancy (neutral, and +2) or a proton at each O, or a hydride beside each metal atom, relaxed, undid that and relaxed again, and kept any form that was over 0.04 eV lower with no O–O or metal–metal bond. A wider search can still find lower ones. A sputtered or ALD film isn't made so, and its structure may differ.", "known_errors": "Such a form is almost never the stable one, and many sites have none. Of about 2,100, 99% lay over the mean of the two neighbouring charges in HSE06, and a neutral H atom by 1.7 to 3.2 eV. In eight small radicals in r²SCAN, each element's largest principal values were on average within 3% of those of PySCF with all electrons. In another, whose spin lies in a p orbital of O, r²SCAN's isotropic part there was 50% too large, and HSE06's 4%. At a Zn with spin in its d shell, the core's term that is left out can exceed the isotropic coupling. In six defects' cells in r²SCAN, four k-points moved the largest isotropic coupling by at most 3%, though in three the gap closed, so a larger cell, which wasn't tried, might not hold the electron so. LAK's and HSE06's values are at r²SCAN's structure, and would differ at their own. No second code has repeated a film.", "lab_check": "Against the largest principal values at ten nuclei, of interstitial Zn in ZnSe, H in CaF₂, muonium in MgO and the radicals ZnH, GaO and InO, HSE06's median miss was 5%, with eight within 30%, which passes our bars of 15% and three quarters. r²SCAN's was 5%, and LAK's 6%. But the only Ga and In among them, in GaO and InO, were 46 and 68% too small in HSE06, 30 and 44% in r²SCAN, and 10 and 12% in LAK. We found no measured coupling of a vacancy, or in a film.", "series": "Hyperfine couplings: single H atoms in oxygen vacancies in amorphous Ga–Zn oxide (Ga:Zn = 5:1)", "cell": {"name": "cell 3, site 162", "atoms_with_no_defect": "Ga60 Zn12 O102", "side_Å": 12.83, "film's_density_g/cm³": 5.2}, "charge": "0", "hydrogen_is": "H on metal", "metals_about_the_vacant_site_in_the_perfect_film": "Ga3", "electrons": "one more than O²⁻, OH⁻, H⁻ and H₂ need", "spin's_spread": {"r²SCAN": 0.042, "LAK": 0.042, "HSE06": 0.039}, "atom_with_the_most_spin_in_its_sphere": {"r²SCAN": "Ga 23", "LAK": "Ga 23", "HSE06": "Ga 23"}, "nuclei,_which_are_any_H_and_the_atoms_with_the_most_spin_or_contact_density": [{"nucleus": "¹H of atom 173", "neighbours_(and_how_many_O_each_metal_has)": "Ga at 1.65 Å (4 O), Ga at 1.95 Å (3 O); nearest O at 2.55 and 2.58 Å", "spin_in_s,_p_and_d": {"r²SCAN": "0.017 0.003 0.000", "LAK": "0.014 0.003 0.000", "HSE06": "0.015 0.003 0.000"}, "isotropic_coupling_MHz": {"HSE06": 57.0}, "principal_values_MHz": {"HSE06": [48.4, 50.1, 72.5]}}, {"nucleus": "⁶⁹Ga of atom 23", "neighbours": "O at 1.83, 1.86 and 2.02 Å; H at 1.95 Å; nearest metal Ga at 2.59 Å", "from_the_defect_Å": 1.85, "in_the_perfect_film": "O at 1.88, 1.91, 1.95, 1.96 and 1.98 Å; nearest metal Ga at 2.71 Å", "moved_from_there_Å": 0.28, "spin_in_s,_p_and_d": {"r²SCAN": "0.077 0.098 0.013", "LAK": "0.082 0.104 0.012", "HSE06": "0.083 0.104 0.014"}, "isotropic_coupling_MHz": {"HSE06": 1569}, "principal_values_MHz": {"HSE06": [1496, 1504, 1707]}}, {"nucleus": "¹⁷O of atom 148", "neighbours_(and_how_many_O_each_metal_has)": "Ga at 1.80 Å (3 O), Ga at 1.82 Å (4 O)", "from_the_defect_Å": 3.53, "in_the_perfect_film": "Ga at 1.90 Å (5 O), Ga at 1.93 Å (5 O), Ga at 1.96 Å (5 O)", "moved_from_there_Å": 1.06, "spin_in_s,_p_and_d": {"r²SCAN": "0.005 0.147 0.000", "LAK": "0.006 0.145 0.000", "HSE06": "0.005 0.146 0.000"}, "isotropic_coupling_MHz": {"HSE06": -33.1}, "principal_values_MHz": {"HSE06": [-3.8, -4.7, -91.0]}}, {"nucleus": "⁶⁹Ga of atom 57", "neighbours": "O at 1.80, 1.82 and 1.86 Å; nearest metal Ga at 2.59 Å", "from_the_defect_Å": 2.47, "in_the_perfect_film": "O at 1.86, 1.87, 1.90, 1.93 and 2.04 Å; nearest metal Ga at 2.71 Å", "moved_from_there_Å": 0.81, "spin_in_s,_p_and_d": {"r²SCAN": "0.022 0.056 0.024", "LAK": "0.021 0.058 0.024", "HSE06": "0.023 0.061 0.025"}, "isotropic_coupling_MHz": {"HSE06": 396}, "principal_values_MHz": {"HSE06": [344, 349, 494]}}, {"nucleus": "¹⁷O of atom 91", "neighbours_(and_how_many_O_each_metal_has)": "Ga at 1.82 Å (3 O), Zn at 1.93 Å (5 O), Ga at 2.00 Å (5 O)", "from_the_defect_Å": 3.63, "in_the_perfect_film": "Ga at 1.86 Å (5 O), Zn at 1.91 Å (5 O), Ga at 1.94 Å (5 O)", "moved_from_there_Å": 0.29, "spin_in_s,_p_and_d": {"r²SCAN": "0.004 0.054 0.000", "LAK": "0.004 0.057 0.000", "HSE06": "0.004 0.050 0.000"}, "isotropic_coupling_MHz": {"HSE06": -30.5}, "principal_values_MHz": {"HSE06": [-19.8, -20.2, -51.4]}}, {"nucleus": "⁶⁹Ga of atom 16", "neighbours": "O at 1.87, 1.94, 1.98 and 2.08 Å; H at 1.65 Å; nearest metal Ga at 2.98 Å", "from_the_defect_Å": 1.65, "in_the_perfect_film": "O at 1.87, 1.89, 1.95, 1.96 and 2.05 Å; nearest metal Ga at 2.98 Å", "moved_from_there_Å": 0.08, "spin_in_s,_p_and_d": {"r²SCAN": "0.023 0.021 0.005", "LAK": "0.023 0.022 0.005", "HSE06": "0.023 0.021 0.005"}, "isotropic_coupling_MHz": {"HSE06": 426}, "principal_values_MHz": {"HSE06": [411, 412, 456]}}, {"nucleus": "⁶⁹Ga of atom 52", "neighbours": "O at 1.82, 1.84, 1.87 and 1.93 Å; nearest metal Ga at 3.03 Å", "from_the_defect_Å": 3.8, "in_the_perfect_film": "O at 1.87, 1.92, 1.93, 2.01 and 2.09 Å; nearest metal Ga at 2.87 Å", "moved_from_there_Å": 0.39, "spin_in_s,_p_and_d": {"r²SCAN": "-0.002 -0.001 0.001", "LAK": "-0.002 -0.002 0.001", "HSE06": "-0.002 -0.001 0.001"}, "isotropic_coupling_MHz": {"HSE06": -29.5}, "principal_values_MHz": {"HSE06": [-26.9, -30.3, -31.2]}}], "ESR_pattern's_standard_deviation_mT": {"whole": {"r²SCAN": 64.2, "LAK": 66.1, "HSE06": 67.0}, "without_the_nucleus_that_adds_most": {"r²SCAN": 24.1, "LAK": 22.9, "HSE06": 23.5}}, "run_times": ["r²SCAN single point with spin, and hyperfine couplings, in VASP (174 atoms): 1,263 s on 16 vCPUs (AMD EPYC).", "LAK single point with spin, and hyperfine couplings, in VASP (174 atoms): 2,578 s on 16 vCPUs (AMD EPYC).", "HSE06 single point with spin, and hyperfine couplings, in VASP (174 atoms): 3,333 s on 32 vCPUs (AMD EPYC)."]}